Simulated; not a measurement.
{"material": "amorphous Dy₁O₁.₀₉N₀.₂₇ on GaN", "family": "amorphous insulators on GaN and silicon carbide", "design": {"channel": "GaN", "host": "Dy", "guest": null, "share": 0.2, "nitrogen": 0.2}, "what": "one cell of amorphous Dy₁O₁.₀₉N₀.₂₇", "formula": "Dy41N11O45", "method": "Quenched from the melt with the learned potential PET-MAD, which also gave the vibrations, and relaxed with its cell in r²SCAN (our DFT code). The gap with vibrations is from one snapshot, so its difference from the gap at rest is noisy. A gap is at Γ. It passes over one filled level for every 20 anions, and up to as many empty ones that are spread over fewer than ten atoms. The optical permittivity is from r²SCAN in VASP.", "check_against_measurements": {"summary": "Barriers for holes were compared with 18 photoemission values from three groups, mostly of simple oxides on GaN. A change of insulator within one group's values was 0.63 eV off, against 1.03 eV for predicting no change, but among the metal oxides alone it was hardly better than predicting no change. Barriers for electrons failed the same check (1.6 eV off, no better than no change), and oxynitrides, the interface's own dipole and the other properties are unchecked.", "properties": {"barrier for holes": {"bar": "missed, with an error in a change of 0.63 eV, where 0.5 was allowed and predicting no change gives 1.03", "least_change_taken_as_resolved": "0.65 eV"}}, "failed": {"barrier for electrons": "an error in a change of 1.63 eV, against a bar of 0.50 and 1.60 for predicting no change"}}, "known_limit": "Against 12 measured cases on GaN and SiC, ten of this method's conduction edges were within about 0.8 eV, as often high as low. MgO's was about 3 eV too low, and that of an oxide of Al and Ti 1.5 eV too high. So a change in the barrier for electrons between insulators was no better than predicting none. Where our DFT code holds a lanthanide's 4f shell in the core, it uses pslibrary's PAW files with an added f projector. That projector was set by agreement with VASP, so a repeat in VASP isn't wholly independent.", "caveats": ["The learned potential treated Dy as Y. DFT has Dy with its 4f shell in the core, so the edges leave out any 4f levels.", "By our own rule, a cell is partly crystallised if its cations' strongest Bragg peak is over half a perfect crystal's. Glassy ones have 0.15 to 0.4 of it, and some lie between.", "The hybrid's gaps of these glasses can miss those of real films by about 2 eV either way. Silica's is 9.9 eV against a measured 8.9 (Afanas'ev and Stesmans, 2000), and MgO's barriers on GaN are 2.3 eV for holes and 0.1 for electrons, against a measured 1.2 and 2.8 (Supardan and colleagues, 2019)."], "quench_ps": 13.8, "partly_crystallised": false, "density_g_cm3": 8.15, "optical_permittivity_zz": 4.302, "gap_ev": {"r2scan": 2.502, "hse06": 3.262, "dielectric_dependent_pbe0": 3.856, "dielectric_dependent_pbe0_with_vibrations": 3.871}, "cations": {"Dy": {"anions_around": 5.829, "median_bond_angstrom": 2.301}}, "largest_force_left_ev_angstrom": 0.045, "structure_from_learned_potential": {"lattice_angstrom": [[11.632, 0.0, 0.0], [0.0, 11.632, 0.0], [0.0, 0.0, 11.632]], "sites_fractional": [["O", 0.8355, 0.8662, 0.8659], ["O", 0.6098, 0.5655, 0.5603], ["O", 0.566, 0.4289, 0.3591], ["N", 0.2852, 0.1952, 0.4311], ["Dy", 0.2707, 0.5864, 0.6548], ["Dy", 0.686, 0.7468, 0.9445], ["O", 0.2759, 0.4127, 0.2575], ["Dy", 0.2466, 0.0522, 0.5509], ["Dy", 0.1211, 0.7565, 0.4153], ["O", 0.5006, 0.4115, 0.0859], ["O", 0.3821, 0.9065, 0.9932], ["Dy", 0.2528, 0.0475, 0.9946], ["N", 0.1985, 0.135, 0.1619], ["O", 0.6712, 0.1329, 0.053], ["O", 0.9377, 0.1265, 0.1074], ["Dy", 0.6065, 0.0417, 0.215], ["Dy", 0.3587, 0.3016, 0.1311], ["O", 0.9778, 0.3935, 0.9459], ["Dy", 0.5387, 0.9963, 0.9367], ["Dy", 0.9494, 0.4896, 0.3387], ["N", 0.1709, 0.4339, 0.7278], ["O", 0.3346, 0.1922, 0.6841], ["Dy", 0.2171, 0.589, 0.1972], ["N", 0.1513, 0.1624, 0.8907], ["Dy", 0.5043, 0.1255, 0.6548], ["Dy", 0.0421, 0.0593, 0.7849], ["Dy", 0.4429, 0.5679, 0.4282], ["O", 0.9534, 0.8858, 0.0922], ["Dy", 0.9436, 0.2141, 0.5122], ["O", 0.1235, 0.6624, 0.0132], ["O", 0.4625, 0.3841, 0.8521], ["Dy", 0.8229, 0.0089, 0.0104], ["Dy", 0.9851, 0.5152, 0.6387], ["Dy", 0.4005, 0.841, 0.4333], ["Dy", 0.2652, 0.7667, 0.9461], ["Dy", 0.2961, 0.2865, 0.8436], ["Dy", 0.8262, 0.4874, 0.9408], ["N", 0.4674, 0.9276, 0.2785], ["Dy", 0.5773, 0.4398, 0.7211], ["N", 0.2311, 0.9273, 0.4062], ["O", 0.0938, 0.1476, 0.6208], ["Dy", 0.5001, 0.7798, 0.1625], ["Dy", 0.4608, 0.289, 0.425], ["Dy", 0.061, 0.2568, 0.0349], ["Dy", 0.6374, 0.5087, 0.1978], ["O", 0.7091, 0.3628, 0.8409], ["O", 0.4094, 0.6976, 0.5724], ["O", 0.8778, 0.1076, 0.8554], ["O", 0.9606, 0.5937, 0.8149], ["O", 0.1136, 0.6487, 0.5772], ["O", 0.297, 0.6759, 0.3512], ["N", 0.5974, 0.6056, 0.8231], ["O", 0.2307, 0.3831, 0.0038], ["O", 0.859, 0.5588, 0.5021], ["O", 0.7424, 0.3816, 0.092], ["Dy", 0.8353, 0.243, 0.2158], ["Dy", 0.7489, 0.9418, 0.7176], ["O", 0.5542, 0.672, 0.3197], ["O", 0.9997, 0.142, 0.349], ["Dy", 0.6029, 0.2902, 0.9811], ["O", 0.0041, 0.3523, 0.205], ["N", 0.0501, 0.6421, 0.2776], ["O", 0.7088, 0.8198, 0.5757], ["O", 0.1303, 0.9004, 0.8856], ["Dy", 0.459, 0.5532, 0.9548], ["Dy", 0.8923, 0.7441, 0.2108], ["O", 0.7586, 0.0883, 0.3062], ["O", 0.8321, 0.3294, 0.379], ["O", 0.9787, 0.8782, 0.352], ["O", 0.3558, 0.6701, 0.0842], ["O", 0.7568, 0.8238, 0.3215], ["O", 0.5917, 0.8628, 0.8071], ["O", 0.3106, 0.6271, 0.8358], ["N", 0.5912, 0.2806, 0.5819], ["O", 0.3582, 0.4391, 0.5406], ["O", 0.6304, 0.0968, 0.7908], ["Dy", 0.1196, 0.5065, 0.8996], ["Dy", 0.8231, 0.9609, 0.4272], ["O", 0.8607, 0.3497, 0.6297], ["Dy", 0.1425, 0.2775, 0.3137], ["N", 0.8362, 0.0708, 0.6002], ["Dy", 0.7184, 0.6827, 0.432], ["O", 0.4095, 0.1674, 0.9738], ["Dy", 0.7202, 0.4084, 0.4969], ["Dy", 0.3284, 0.0595, 0.29], ["Dy", 0.2128, 0.3177, 0.5817], ["Dy", 0.7771, 0.2158, 0.7349], ["N", 0.6395, 0.8975, 0.0633], ["O", 0.5921, 0.6364, 0.0685], ["O", 0.4272, 0.9809, 0.5659], ["O", 0.4731, 0.1897, 0.2535], ["Dy", 0.9801, 0.7637, 0.9314], ["O", 0.844, 0.6635, 0.0238], ["O", 0.0675, 0.3737, 0.4687], ["Dy", 0.5647, 0.7246, 0.6777], ["Dy", 0.0404, 0.0103, 0.227], ["O", 0.7929, 0.5823, 0.2779]]}, "structure_after_r2scan": {"lattice_angstrom": [[11.508, 0.068, -0.569], [0.068, 11.544, 0.064], [-0.569, 0.064, 11.587]], "sites_fractional": [["O", 0.8252, 0.8725, 0.8673], ["O", 0.6095, 0.5715, 0.5581], ["O", 0.566, 0.4406, 0.3563], ["N", 0.2979, 0.1965, 0.4411], ["Dy", 0.2754, 0.582, 0.6587], ["Dy", 0.6722, 0.742, 0.941], ["O", 0.2968, 0.4173, 0.2732], ["Dy", 0.2429, 0.0457, 0.5393], ["Dy", 0.1224, 0.7463, 0.411], ["O", 0.5114, 0.3982, 0.0814], ["O", 0.3854, 0.9001, 0.9841], ["Dy", 0.2616, 0.0491, 0.0071], ["N", 0.2065, 0.1509, 0.1611], ["O", 0.6887, 0.1367, 0.0794], ["O", 0.9405, 0.1141, 0.1243], ["Dy", 0.6264, 0.022, 0.2267], ["Dy", 0.3663, 0.305, 0.1367], ["O", 0.988, 0.3955, 0.9466], ["Dy", 0.5334, 0.9942, 0.9322], ["Dy", 0.9439, 0.4901, 0.3356], ["N", 0.1722, 0.4282, 0.7263], ["O", 0.3396, 0.1799, 0.6959], ["Dy", 0.2082, 0.5886, 0.1886], ["N", 0.1552, 0.1598, 0.8934], ["Dy", 0.5028, 0.1245, 0.6519], ["Dy", 0.0366, 0.0581, 0.7763], ["Dy", 0.4307, 0.564, 0.4218], ["O", 0.9546, 0.8812, 0.0965], ["Dy", 0.9407, 0.2113, 0.5057], ["O", 0.1227, 0.66, 0.0142], ["O", 0.4639, 0.376, 0.8469], ["Dy", 0.8246, 0.0101, 0.01], ["Dy", 0.9875, 0.5131, 0.6393], ["Dy", 0.3993, 0.8376, 0.4136], ["Dy", 0.257, 0.7679, 0.944], ["Dy", 0.295, 0.2814, 0.8475], ["Dy", 0.8307, 0.4849, 0.9419], ["N", 0.4639, 0.9315, 0.262], ["Dy", 0.5582, 0.4395, 0.7103], ["N", 0.2209, 0.9323, 0.3805], ["O", 0.1015, 0.1468, 0.6153], ["Dy", 0.5008, 0.7791, 0.1565], ["Dy", 0.4661, 0.2952, 0.423], ["Dy", 0.0377, 0.2304, 0.0191], ["Dy", 0.6447, 0.4921, 0.1934], ["O", 0.7096, 0.3674, 0.8363], ["O", 0.3937, 0.6986, 0.5628], ["O", 0.9019, 0.1343, 0.881], ["O", 0.9578, 0.5966, 0.81], ["O", 0.1134, 0.6414, 0.5706], ["O", 0.2865, 0.679, 0.3408], ["N", 0.5678, 0.6088, 0.8148], ["O", 0.2668, 0.4077, 0.9975], ["O", 0.8547, 0.5599, 0.4979], ["O", 0.7507, 0.3817, 0.0855], ["Dy", 0.8347, 0.2346, 0.2146], ["Dy", 0.737, 0.9446, 0.7165], ["O", 0.531, 0.6938, 0.3369], ["O", 0.0197, 0.1436, 0.3561], ["Dy", 0.6083, 0.2843, 0.9738], ["O", 0.9951, 0.3533, 0.2032], ["N", 0.0407, 0.6412, 0.2691], ["O", 0.7093, 0.8259, 0.5697], ["O", 0.1148, 0.8976, 0.881], ["Dy", 0.4452, 0.5422, 0.9542], ["Dy", 0.8761, 0.7518, 0.2092], ["O", 0.7753, 0.0933, 0.3388], ["O", 0.8184, 0.3404, 0.368], ["O", 0.9696, 0.8692, 0.3617], ["O", 0.3537, 0.6671, 0.0875], ["O", 0.7325, 0.8447, 0.3161], ["O", 0.5802, 0.8694, 0.7968], ["O", 0.2909, 0.6272, 0.8389], ["N", 0.6012, 0.2774, 0.5858], ["O", 0.3749, 0.4401, 0.5622], ["O", 0.639, 0.103, 0.8021], ["Dy", 0.1256, 0.5066, 0.8965], ["Dy", 0.8283, 0.9498, 0.4477], ["O", 0.8706, 0.3462, 0.6272], ["Dy", 0.1445, 0.281, 0.3085], ["N", 0.8559, 0.0664, 0.6254], ["Dy", 0.7079, 0.6892, 0.428], ["O", 0.4153, 0.1639, 0.9839], ["Dy", 0.7225, 0.4146, 0.499], ["Dy", 0.3404, 0.07, 0.2943], ["Dy", 0.2199, 0.3133, 0.5831], ["Dy", 0.7823, 0.2237, 0.7352], ["N", 0.6458, 0.8956, 0.0608], ["O", 0.5894, 0.6305, 0.0683], ["O", 0.4294, 0.9767, 0.5529], ["O", 0.4853, 0.1921, 0.2681], ["Dy", 0.9726, 0.7622, 0.9343], ["O", 0.8381, 0.6628, 0.0191], ["O", 0.0672, 0.3714, 0.4639], ["Dy", 0.557, 0.7274, 0.6654], ["Dy", 0.0522, 0.9974, 0.25], ["O", 0.7824, 0.5988, 0.2761]]}, "run_times": ["r²SCAN and HSE06 on the channel's crystal in our DFT code (4 atoms): 11 s on 16 vCPUs (Intel Xeon).", "melt, quench and vibrations of the glass with PET-MAD, 6 runs (97 atoms): 1,680 to 1,815 s each on 4 vCPUs (AMD EPYC).", "r²SCAN relaxation of the glass in our DFT code, 6 runs (97 atoms): 115 to 648 s each on 16 vCPUs (AMD EPYC, Intel Xeon).", "levels of the glass in our DFT code, once with HSE06 and twice with dielectric-dependent PBE0, 6 runs (97 atoms): 254 to 353 s each on 16 vCPUs (AMD EPYC).", "melt and quench of the insulator on the channel with PET-MAD, 10 runs (280 atoms): 1,324 to 10,022 s each on 16 vCPUs (AMD EPYC, Intel Xeon).", "r²SCAN relaxation of the stack in our DFT code, 10 runs (370 atoms): 465 to 1,111 s each on 16 vCPUs (AMD EPYC, Intel Xeon)."]}